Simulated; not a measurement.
{"material": "Ru(0001) on Sn-ended Zr₂SnC(0001) (211 MAX structure)", "family": "metal films on conducting carbides and nitrides", "design": {"metal": "Ru(0001)", "substrate": "Zr2SnC(0001):Sn"}, "interface": "Ru(0001) on Sn-ended Zr₂SnC(0001) (211 MAX structure)", "metal_structure": "hcp", "model": "A clean film on a clean face, at 0 K. It is strained to a common cell with at least six of its atoms to a layer, and never to a smaller one or a multiple of that, even where the two lattices match, so it usually meets the face at many different sites. The work of adhesion is the work to part them, or twice the metal's surface energy if that is less. The contact angle follows from it by the Young–Dupré equation.", "method": "r²SCAN+rVV10 with PAW at 450 eV, in the DFT code. The learned potential PET-MAD searched for the face's reconstruction and the film's placing, and DFT relaxed the lowest that it found, with the ceramic's lower half held and the film's outer layers rigid. There is no dipole correction. Each material's crystal and surface energy, and an insulator's band edges, were calculated once beforehand, and aren't among this design's timed runs.", "check_against_measurements": {"summary": "The work of adhesion was compared with published wetting, mostly read at second hand (Samsonov 1980, Xiao 1996, Nicholas 1998, Frage 2002, and others). Nearly all is of liquid drops, whose works were divided by 0.78, the median ratio of the liquids' measured tensions to the calculated surface energies. Only six pairs on these crystals were scored, too few for a verdict. Changes between Ag, Cu, Co and Ni on TiN were 0.89 J/m² off, against 1.68 for predicting none. The one change of substrate was 2.7 J/m² off, against a single doubtful angle for Co on ZrN, so the least change is supported only for a change of metal. On TiN and TiC, Ag, Cu, Co and Sn came out 0.5 to 1.2 J/m² too high. Pairs that reacted in the laboratory or were disputed were left out, though some are allowed here, such as Co on TiC. The angle was not scored, and the height is unchecked. Those six are all on the rock salt structure. Two that were found later, Cu on Mo₂C and Ag on Ti₂SnC, were missed by 0.1 and 0.2 J/m². The second was calculated to wet fully, so its value is just twice silver's surface energy. The other structures are unchecked, as are films of Sb, Bi and compounds.", "properties": {"work of adhesion": {"bar": "missed, with an error in a change of 1.30 J/m² where at most 0.45 was allowed, on 4 independent changes where 8 were needed", "least_change_taken_as_resolved": "1.5 J/m²"}}}, "warnings": ["This face's ending names its highest atoms, or an ionic crystal's highest cation, which needn't make up its whole outer plane."], "work_of_adhesion_J_per_m2": 3.71, "work_to_part_J_per_m2": 3.71, "work_to_part_before_sides_relax_J_per_m2": 3.88, "work_to_part_by_PET_MAD_J_per_m2": 3.05, "given_back_as_sides_relax_J_per_m2": {"film": 0.09, "ceramic": 0.07}, "contact_angle_degrees": 82, "metal_surface_energy_J_per_m2": 3.24, "ceramic_surface_energy_mean_of_both_faces_J_per_m2": 2.14, "first_layer_above_highest_ceramic_atom_angstrom": 2.3, "first_layer_to_nearest_ceramic_atom": {"Ru–Sn": {"least_angstrom": 2.54, "mean_angstrom": 2.68, "film_atoms": 14, "film_atoms_near_the_least": 14, "near_means_within_angstrom": 0.35}, "Ru–Zr": {"least_angstrom": 4.69, "mean_angstrom": 4.94, "film_atoms": 14, "film_atoms_near_the_least": 10, "near_means_within_angstrom": 0.35}, "Ru–C": {"least_angstrom": 5.92, "mean_angstrom": 6.15, "film_atoms": 14, "film_atoms_near_the_least": 12, "near_means_within_angstrom": 0.35}}, "in_the_top_angstrom_of_a_cell_of_the_bare_face": "1 Sn", "area_angstrom2": 88.3, "film_principal_strains": [0.0538, -0.0491], "angle_as_laid_between_film_shortest_in_plane_bond_and_face_shortest_repeat_degrees": 8.9, "k_mesh": [3, 3, 1], "crystals": ["Zr₂SnC is indexed in P63/mmc, with a = 3.366 Å, c = 14.620 Å, as DFT relaxed it. It started from the Materials Project's entry mp-4613, which PET-MAD relaxed first."], "structure_relaxed_by_PET_MAD": {"cell_angstrom": [[8.414, -2.915, 0.0], [5.048, 8.744, 0.0], [0.0, 0.0, 32.016]], "elements": ["Sn", "Sn", "Sn", "Sn", "Sn", "Sn", "Sn", "Sn", "Sn", "Zr", "Zr", "Zr", "Zr", "Zr", "Zr", "Zr", "Zr", "Zr", "C", "C", "C", "C", "C", "C", "C", "C", "C", "Zr", "Zr", "Zr", "Zr", "Zr", "Zr", "Zr", "Zr", "Zr", "Sn", "Sn", "Sn", "Sn", "Sn", "Sn", "Sn", "Sn", "Sn", "Zr", "Zr", "Zr", "Zr", "Zr", "Zr", "Zr", "Zr", "Zr", "C", "C", "C", "C", "C", "C", "C", "C", "C", "Zr", "Zr", "Zr", "Zr", "Zr", "Zr", "Zr", "Zr", "Zr", "Ru", "Ru", "Ru", "Ru", "Ru", "Ru", "Ru", "Ru", "Ru", "Ru", "Ru", "Ru", "Ru", "Ru", "Ru", "Ru", "Ru", "Ru", "Ru", "Ru", "Ru", "Ru", "Ru", "Ru", "Ru", "Ru", "Ru", "Ru", "Ru", "Ru", "Ru", "Ru", "Ru", "Ru", "Ru", "Ru", "Ru", "Ru", "Ru", "Ru", "Ru", "Ru", "Ru", "Ru", "Ru", "Ru", "Ru", "Ru", "Ru", "Ru", "Ru", "Ru", "Ru", "Ru", "Ru", "Ru"], "positions_angstrom": [[8.525, 1.22, 17.792], [3.386, 3.757, 17.766], [6.643, 3.96, 17.775], [6.629, -1.777, 17.833], [1.828, 0.779, 17.763], [5.152, 1.028, 17.788], [10.146, 3.98, 17.818], [4.877, 6.732, 17.787], [8.346, 6.654, 17.811], [10.104, 1.949, 15.305], [5.03, 4.846, 15.282], [8.401, 4.854, 15.302], [8.419, -0.973, 15.345], [3.38, 1.927, 15.302], [6.736, 1.964, 15.297], [11.766, 4.858, 15.308], [6.718, 7.742, 15.319], [5.044, -0.962, 15.313], [3.358, 5.834, 14.063], [6.723, 5.82, 14.064], [10.088, 5.834, 14.08], [1.679, 2.908, 14.088], [5.047, 2.909, 14.057], [8.416, 2.916, 14.066], [5.045, 8.747, 14.095], [3.358, -0.014, 14.076], [6.736, -0.002, 14.096], [8.413, 0.965, 12.829], [3.356, 3.883, 12.814], [6.728, 3.884, 12.806], [6.731, -1.938, 12.834], [1.676, 0.969, 12.833], [5.047, 0.965, 12.82], [10.093, 3.892, 12.816], [5.044, 6.808, 12.819], [8.408, 6.801, 12.821], [10.097, 1.943, 10.399], [5.048, 4.858, 10.399], [8.414, 4.858, 10.399], [8.414, -0.972, 10.399], [3.366, 1.943, 10.399], [6.731, 1.943, 10.399], [11.779, 4.858, 10.399], [6.731, 7.772, 10.399], [5.048, -0.972, 10.399], [8.412, 0.976, 7.977], [3.364, 3.89, 7.977], [6.73, 3.89, 7.977], [6.73, -1.939, 7.977], [1.681, 0.976, 7.977], [5.047, 0.976, 7.977], [10.095, 3.89, 7.977], [5.047, 6.805, 7.977], [8.412, 6.805, 7.977], [11.778, 2.919, 6.723], [6.73, 5.834, 6.723], [10.095, 5.834, 6.723], [10.095, 0.004, 6.723], [5.047, 2.919, 6.723], [8.412, 2.919, 6.723], [8.412, -2.91, 6.723], [3.364, 0.004, 6.723], [6.73, 0.004, 6.723], [10.095, 1.947, 5.5], [5.047, 4.862, 5.5], [8.412, 4.862, 5.5], [8.412, -0.967, 5.5], [3.364, 1.947, 5.5], [6.729, 1.947, 5.5], [11.778, 4.862, 5.5], [6.729, 7.777, 5.5], [5.047, -0.967, 5.5], [9.924, 5.888, 19.975], [12.507, 6.404, 20.238], [13.269, 9.15, 20.214], [14.136, 11.756, 20.123], [14.186, 4.336, 20.218], [14.938, 7.148, 20.238], [15.805, 9.719, 20.204], [11.625, 3.817, 20.107], [16.616, 5.102, 20.092], [17.469, 7.667, 20.123], [18.33, 10.497, 19.965], [19.187, 5.57, 20.127], [20.009, 8.318, 20.048], [15.849, 2.21, 20.141], [10.127, 4.316, 22.185], [12.679, 4.816, 22.26], [13.489, 7.643, 22.304], [14.35, 10.257, 22.265], [14.368, 2.731, 22.216], [15.2, 5.584, 22.267], [16.054, 8.19, 22.275], [16.884, 10.976, 22.19], [16.882, 3.505, 22.185], [17.731, 6.1, 22.223], [18.557, 8.906, 22.158], [10.984, 6.906, 22.226], [11.802, 9.726, 22.238], [21.084, 9.394, 22.206], [9.903, 5.839, 24.389], [12.428, 6.464, 24.389], [13.269, 9.17, 24.389], [14.11, 11.877, 24.389], [14.11, 4.382, 24.389], [14.952, 7.088, 24.389], [15.793, 9.795, 24.389], [11.586, 3.757, 24.389], [16.634, 5.006, 24.389], [17.476, 7.713, 24.389], [18.317, 10.419, 24.389], [19.158, 5.631, 24.389], [20.0, 8.338, 24.389], [15.793, 2.3, 24.389], [10.184, 4.243, 26.516], [12.708, 4.868, 26.516], [13.549, 7.574, 26.516], [14.391, 10.281, 26.516], [14.391, 2.786, 26.516], [15.232, 5.492, 26.516], [16.074, 8.199, 26.516], [16.915, 10.905, 26.516], [16.915, 3.41, 26.516], [17.756, 6.117, 26.516], [18.598, 8.823, 26.516], [11.025, 6.95, 26.516], [11.867, 9.656, 26.516], [21.122, 9.448, 26.516]]}, "structure_relaxed_by_DFT": {"cell_angstrom": [[8.414, -2.915, 0.0], [5.048, 8.744, 0.0], [0.0, 0.0, 32.016]], "elements": ["Sn", "Sn", "Sn", "Sn", "Sn", "Sn", "Sn", "Sn", "Sn", "Zr", "Zr", "Zr", "Zr", "Zr", "Zr", "Zr", "Zr", "Zr", "C", "C", "C", "C", "C", "C", "C", "C", "C", "Zr", "Zr", "Zr", "Zr", "Zr", "Zr", "Zr", "Zr", "Zr", "Sn", "Sn", "Sn", "Sn", "Sn", "Sn", "Sn", "Sn", "Sn", "Zr", "Zr", "Zr", "Zr", "Zr", "Zr", "Zr", "Zr", "Zr", "C", "C", "C", "C", "C", "C", "C", "C", "C", "Zr", "Zr", "Zr", "Zr", "Zr", "Zr", "Zr", "Zr", "Zr", "Ru", "Ru", "Ru", "Ru", "Ru", "Ru", "Ru", "Ru", "Ru", "Ru", "Ru", "Ru", "Ru", "Ru", "Ru", "Ru", "Ru", "Ru", "Ru", "Ru", "Ru", "Ru", "Ru", "Ru", "Ru", "Ru", "Ru", "Ru", "Ru", "Ru", "Ru", "Ru", "Ru", "Ru", "Ru", "Ru", "Ru", "Ru", "Ru", "Ru", "Ru", "Ru", "Ru", "Ru", "Ru", "Ru", "Ru", "Ru", "Ru", "Ru", "Ru", "Ru", "Ru", "Ru", "Ru", "Ru"], "positions_angstrom": [[8.636, 1.208, 17.78], [3.397, 3.728, 17.72], [6.687, 3.958, 17.76], [6.611, -1.771, 17.776], [1.777, 0.717, 17.73], [5.162, 1.028, 17.754], [10.147, 4.009, 17.749], [4.847, 6.721, 17.74], [8.383, 6.672, 17.763], [10.12, 1.941, 15.287], [5.035, 4.839, 15.28], [8.405, 4.862, 15.287], [8.433, -0.975, 15.329], [3.388, 1.918, 15.291], [6.753, 1.965, 15.297], [11.768, 4.856, 15.287], [6.72, 7.736, 15.301], [5.055, -0.954, 15.296], [3.368, 5.834, 14.048], [6.722, 5.817, 14.05], [10.094, 5.836, 14.065], [1.693, 2.907, 14.072], [5.058, 2.904, 14.051], [8.427, 2.918, 14.058], [5.048, 8.748, 14.079], [3.363, -0.015, 14.059], [6.749, 0.002, 14.084], [8.421, 0.966, 12.821], [3.366, 3.877, 12.808], [6.734, 3.882, 12.802], [6.74, -1.935, 12.821], [1.683, 0.967, 12.824], [5.061, 0.966, 12.812], [10.097, 3.889, 12.804], [5.047, 6.804, 12.81], [8.416, 6.801, 12.808], [10.097, 1.943, 10.399], [5.048, 4.858, 10.399], [8.414, 4.858, 10.399], [8.414, -0.972, 10.399], [3.366, 1.943, 10.399], [6.731, 1.943, 10.399], [11.779, 4.858, 10.399], [6.731, 7.772, 10.399], [5.048, -0.972, 10.399], [8.412, 0.976, 7.977], [3.364, 3.89, 7.977], [6.73, 3.89, 7.977], [6.73, -1.939, 7.977], [1.681, 0.976, 7.977], [5.047, 0.976, 7.977], [10.095, 3.89, 7.977], [5.047, 6.805, 7.977], [8.412, 6.805, 7.977], [11.778, 2.919, 6.723], [6.73, 5.834, 6.723], [10.095, 5.834, 6.723], [10.095, 0.004, 6.723], [5.047, 2.919, 6.723], [8.412, 2.919, 6.723], [8.412, -2.91, 6.723], [3.364, 0.004, 6.723], [6.73, 0.004, 6.723], [10.095, 1.947, 5.5], [5.047, 4.862, 5.5], [8.412, 4.862, 5.5], [8.412, -0.967, 5.5], [3.364, 1.947, 5.5], [6.729, 1.947, 5.5], [11.778, 4.862, 5.5], [6.729, 7.777, 5.5], [5.047, -0.967, 5.5], [9.923, 5.881, 19.982], [12.465, 6.447, 20.177], [13.269, 9.146, 20.174], [14.118, 11.816, 20.053], [14.139, 4.385, 20.14], [14.933, 7.12, 20.188], [15.773, 9.777, 20.123], [11.609, 3.808, 20.075], [16.611, 5.068, 20.067], [17.442, 7.717, 20.044], [18.327, 10.475, 19.959], [19.163, 5.59, 20.08], [19.997, 8.301, 20.025], [15.82, 2.28, 20.07], [10.128, 4.296, 22.142], [12.67, 4.879, 22.194], [13.494, 7.62, 22.232], [14.336, 10.311, 22.194], [14.358, 2.799, 22.148], [15.19, 5.549, 22.202], [16.034, 8.25, 22.199], [16.876, 10.962, 22.139], [16.878, 3.472, 22.146], [17.707, 6.16, 22.16], [18.551, 8.879, 22.102], [10.971, 6.966, 22.178], [11.8, 9.695, 22.178], [21.076, 9.462, 22.142], [9.884, 5.858, 24.28], [12.408, 6.483, 24.28], [13.25, 9.189, 24.28], [14.091, 11.896, 24.28], [14.091, 4.401, 24.28], [14.932, 7.107, 24.28], [15.774, 9.814, 24.28], [11.567, 3.776, 24.28], [16.615, 5.026, 24.28], [17.457, 7.732, 24.28], [18.298, 10.438, 24.28], [19.139, 5.65, 24.28], [19.981, 8.356, 24.28], [15.774, 2.319, 24.28], [10.165, 4.262, 26.408], [12.689, 4.887, 26.408], [13.53, 7.593, 26.408], [14.372, 10.3, 26.408], [14.372, 2.805, 26.408], [15.213, 5.511, 26.408], [16.054, 8.218, 26.408], [16.896, 10.924, 26.408], [16.896, 3.43, 26.408], [17.737, 6.136, 26.408], [18.578, 8.842, 26.408], [11.006, 6.969, 26.408], [11.847, 9.675, 26.408], [21.103, 9.467, 26.408]]}, "run_times": ["search of a film's placings with PET-MAD (128 atoms): 64 s on 16 vCPUs (Intel Xeon).", "r²SCAN+rVV10 relaxation of a slab, 5 runs (56 to 128 atoms): 57 to 383 s each on 16 vCPUs (AMD EPYC, Intel Xeon)."]}